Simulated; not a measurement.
{"property": "capture of carriers at a defect's level", "host": "hexagonal La₂O₃", "formula": "La2O3", "space_group": "P-3m1", "defect": "a vacancy of La", "symbol": "v_La", "level": "(0/-1)", "method": "Every value is calculated by DFT, and not measured, in our plane-wave PAW DFT code. Each is under its method's name: the screened hybrid HSE06; DD-r²SCAN, which is r²SCAN with a share of 1/ε∞ = 0.225 of unscreened exact exchange; the middle-range hybrid HISS; or plain r²SCAN, whose gap is too narrow. The cell has 120 sites, on r²SCAN's lattice, with one mean-value k-point and smooth cutoffs centred on 510 eV (HSE06 and HISS) and 540 eV (DD-r²SCAN and r²SCAN). Each charge's start came from a search of many sites, shapes and spins in r²SCAN and HSE06, on an earlier build. HSE06 relaxed those starts. To find two states that a downhill path joins, one charge's structure is then given the other charge and relaxed. Each method relaxed both states at those spins, and followed each along the line through the minima, with closed shells kept unpolarised. Lower electronic states were searched for at both minima's structures, and not at the other points. The points take a looser SCF tolerance than the default, which moved a test's energy by under 0.2 meV. Where the carrier leaves its orbital on the defect, the difference of the two curves is extended as a straight line. Levels have Kumagai and Oba's correction (Phys. Rev. B 89, 195205), and count from that method's own band edges. The ions beyond the cell are added, as a second vibration that a point charge displaces, to the relaxation energies, Huang–Rhys factors, light, barriers and cross-sections. Cross-sections follow Alkauskas, Yan and Van de Walle (Phys. Rev. B 90, 075202), on each method's anharmonic curves. All take HSE06's electron–phonon coupling with the bands within 26 meV of the edge, uncorrected for the cell's charge, and a point charge's Sommerfeld factor at HSE06's harmonic mean mass. That analysis is by our own code. There is no spin–orbit coupling, dispersion term, vibrational entropy or narrowing of the gap by vibrations.", "lab_check": {"result": "This kind missed most of the marks that were set before it was compared with measurements. Only its levels passed. The figures are HSE06's, mostly for Si, Ge and GaN, and no gate oxide or silicon nitride was checked.", "levels": "Passed in HSE06 and DD-r²SCAN, and missed in the other two. 55 of 57 were found, and missed by 0.13 eV on average (10% of the gap), and by up to 0.67. DD-r²SCAN's missed by 0.13, HISS's by 0.18 and r²SCAN's by 0.28. Differences within a host missed by 0.14 eV, which is 90% of their mean size, though those over 0.2 eV had the right sign in 93% of pairs. The only three in oxides (Ga₂O₃ and ZnO) were all about 0.4 eV too shallow (34 to 71% of their depth). HSE06's gaps of GaN and AlN are 8% too narrow, and the other hybrids' 5 to 16% too wide. Oxides' gaps may be further off.", "relaxation_energies": "Missed. 20 were too large by 0.17 eV on average (53% of the measured mean), as an offset and not a factor, and the other hybrids' were larger still. In GaN about 0.07 eV of that comes from how the measured ones are defined. Changes within a host were good to 28%, and those over 0.1 eV had the right sign in 96% of pairs. Ten phonon energies were 37% too low, largely as they leave out the ions beyond the cell.", "light": "Missed. All 16 energies were too low, by 0.45 eV on average (17%; DD-r²SCAN's missed by 12% and HISS's by 11%) and by up to 1.3 in ZnO, though changes over 0.2 eV within a host all had the right sign. Ten widths in GaN were within 11% on average, but their order was unreliable.", "cross_sections": "Missed badly. 30 of 44 got a value. The 16 that release under three times their relaxation energy were off by a median factor of 10, and by up to 10⁵. The other 14 were off by a median factor of about 6,000, and by up to 10¹⁰ or more, nearly all too low, as were all 7 at attractive centres.", "barriers": "Missed. The cross-sections' own had a value for only 11, which missed by 0.02 eV on average, or as much as their size. Of the 16 classical barriers on the curves, 8 were under 0.1 eV, and the rest were 0.12 to 2.3 eV. So a high barrier or a small cross-section here doesn't show that the real capture is slow."}, "known_error": "A random sample, of 69 levels of 25 defects, was repeated in HSE06 in a cell about twice as large, at one k-point. In gaps over 2 eV the levels moved by 0.3% of the gap on average, the relaxation energies by 1.5% of their mean and the barriers by 5% of theirs. In narrower gaps those were 1.3%, 7% and 27%, the last mostly in a few cases. Cross-sections typically moved under twofold, but at worst by over 10⁵ (in Ge). By the later, fuller set of those repeats, about one in nine distances between the minima, and one in seven Huang–Rhys factors, moved by 10% or more. Searching 26 crossings in all coordinates changed their barriers by about 20% of their mean, and lowered 5 by over 0.1 eV. In a small cell, VASP's HSE06 repeated 172 sums of the two relaxation energies to 0.3% of their mean in the wider gaps, and to 0.5% in the narrower. In one more it ended in another electronic state, and was 55% higher. A barrier that rests on an extended curve is rough. Searching 61 defects again, with three times the random moves, found a lower state at 7 of their 183 stable charges (4%).", "definitions": "Q is the mass-weighted distance along the straight line from the higher charge's minimum (x = 0) to the lower's (x = 1). A charge's relaxation energy is its energy at the other's structure above its own minimum. Its phonon energy is from the cell's curvature along Q about that minimum, and its Huang–Rhys factor counts the phonons in its relaxation. A barrier on the curves is the least classical energy at which the two states meet, with the carrier at its band's edge. Tunnelling or a crossing off the line can make a real activation energy far lower, and a repulsive centre's field adds to it. Marcus's is (released − λ)²/4λ, for the mean relaxation energy λ, where the two are within twofold. A capture is inverted if it releases more than the final charge's relaxation energy. Light's energies are vertical ones, between the level and that band's edge. They're given where they lie in the gap and both charges keep the carrier on the defect, and don't show that it glows. A width is at half height, for a Gaussian. It takes one vibration along the line for all those in the cell, and so is narrower than they would give wherever soft and stiff ones both take part. A cross-section is for direct capture by many phonons alone, into one final structure, and is the coefficient over √(3kT/m), with the density-of-states mass. It leaves out capture through excited or hydrogen-like states, other vibrations, Auger capture and light, so a real one can be far larger. The carrier is taken to be in its band, though many oxides trap holes by themselves. A host's atom between the sites, with an empty site beside it, has sometimes just swung aside by about 1 Å, with its bonds whole. A small v is a vacancy.", "notes_with_values_in_HSE06_unless_they_name_another_method": ["In this host HSE06 traps a hole with no defect, about 0.29 eV from its band's edge. So a defect binds one only by as much as its level is deeper than that.", "Some of these results are doubtful; see the notes after them."], "band_gap_eV": {"HSE06": 5.24, "DD-r²SCAN": 6.03, "HISS": 5.89, "r²SCAN": 4.23}, "level_above_valence_band_eV": {"HSE06": 0.67, "DD-r²SCAN": 1.23, "HISS": 1.25, "r²SCAN": 0.09}, "distance_between_the_minima_u½Å": {"HSE06": 3.81, "DD-r²SCAN": 3.78, "HISS": 3.82, "r²SCAN": 1.4}, "longest_move_of_an_atom_Å": {"HSE06": 0.3, "DD-r²SCAN": 0.28, "HISS": 0.3, "r²SCAN": 0.09}, "part_of_each_relaxation_energy_from_ions_beyond_the_cell_eV": 0.31, "states": [{"charge": 0, "net_spin_μB": 1, "structure_in_HSE06": "One O lies between the sites, with 1 O at 1.46 Å and 3 La at 2.38 to 2.48 Å. A 7-fold site of La is empty, 3.44 Å from the O. A 4-fold site of O is empty, 1.84 Å from the O. The two empty sites are 2.37 Å apart. Of the host's other atoms, these have drawn together: O–La from 3.68 to 2.74 Å.", "relaxation_is_a_rough_one_from_an_extended_curve_in": "HSE06, DD-r²SCAN and r²SCAN", "relaxation_energy_eV": {"HSE06": 1.05, "DD-r²SCAN": 1.1, "HISS": 1.18, "r²SCAN": 0.37}, "phonon_energy_meV": {"HSE06": 20, "DD-r²SCAN": 21, "HISS": 22, "r²SCAN": 14}, "Huang_Rhys_factor": {"HSE06": 41.0, "DD-r²SCAN": 42.0, "HISS": 44.0, "r²SCAN": 9.2}}, {"charge": -1, "net_spin_μB": 0, "structure_in_HSE06": "One O lies between the sites, with 1 O at 1.45 Å and 3 La at 2.41 to 2.48 Å. A 7-fold site of La is empty, 3.55 Å from the O. A 4-fold site of O is empty, 1.91 Å from the O. The two empty sites are 2.37 Å apart. Of the host's other atoms, these have drawn together: O–La from 3.68 to 2.77 Å.", "relaxation_energy_eV": {"HSE06": 1.2, "DD-r²SCAN": 1.24, "HISS": 1.3, "r²SCAN": 0.46}, "phonon_energy_meV": {"HSE06": 24, "DD-r²SCAN": 25, "HISS": 25, "r²SCAN": 25}, "Huang_Rhys_factor": {"HSE06": 41.0, "DD-r²SCAN": 42.0, "HISS": 44.0, "r²SCAN": 11.0}}], "electron_capture": {"reaction": "v_La(0) + e⁻ → v_La(-1)", "centre": "neutral", "energy_released_eV": {"HSE06": 4.57, "DD-r²SCAN": 4.81, "HISS": 4.64, "r²SCAN": 4.14}, "barrier_rests_on_an_extended_curve_in": "r²SCAN", "barrier_on_the_curves_eV": {"HSE06": "over 2.5", "DD-r²SCAN": "over 2.5", "r²SCAN": "over 2.5"}, "Marcus's_barrier_eV": {"HSE06": "over 2.5", "DD-r²SCAN": "over 2.5", "HISS": 2.34, "r²SCAN": "over 2.5"}, "emitted_light_eV": {"HSE06": 3.37, "DD-r²SCAN": 3.56, "HISS": 3.34, "r²SCAN": 3.68}, "its_width_at_0_K_eV": {"HSE06": 0.47, "DD-r²SCAN": 0.47, "HISS": 0.48, "r²SCAN": 0.38}, "absorbed_light_that_frees_the_carrier_eV": {"HISS": 5.82}, "doubts_on_the_cross_section": "In HSE06 the capture releases over three times its relaxation energy, where one vibration gives far too little, and other routes usually take over.", "direct_multiphonon_cross_section_at_300_K_cm²": {"HSE06": "under 1e-24", "DD-r²SCAN": "under 1e-24", "HISS": "under 1e-24", "r²SCAN": "under 1e-24"}, "in_HSE06": {"coupling_eV_per_u½Å": 0.009, "coupling_taken_at": "v_La(0)", "Sommerfeld_factor_at_300_K": 1.0}}, "hole_capture": {"reaction": "v_La(-1) + h⁺ → v_La(0)", "centre": "attractive", "energy_released_eV": {"HSE06": 0.67, "DD-r²SCAN": 1.23, "HISS": 1.25, "r²SCAN": 0.09}, "barrier_rests_on_an_extended_curve_in": "HSE06, DD-r²SCAN, HISS and r²SCAN", "barrier_on_the_curves_eV": {"HSE06": 0.04, "DD-r²SCAN": 0.0, "HISS": 0.0, "r²SCAN": 0.06}, "Marcus's_barrier_eV": {"HSE06": 0.05, "DD-r²SCAN": 0.0, "HISS": 0.0, "r²SCAN": 0.06}, "emitted_light_eV": {"HISS": 0.08}, "absorbed_light_that_frees_the_carrier_eV": {"HSE06": 1.87, "DD-r²SCAN": 2.47, "HISS": 2.55, "r²SCAN": 0.54}, "doubts_on_the_cross_section": "An attractive centre often captures much faster through its hydrogen-like states. A value over 1.9e-14 cm² passes what s-wave scattering allows at 300 K, so it only shows that the capture is very fast.", "direct_multiphonon_cross_section_at_300_K_cm²": {"HSE06": 6.3e-15, "DD-r²SCAN": 2.7e-14, "HISS": 2.9e-14, "r²SCAN": 7.8e-16}, "its_range_among_the_hybrids_in_decades": 0.7, "in_HSE06": {"coupling_eV_per_u½Å": 0.0077, "coupling_taken_at": "v_La(0)", "Sommerfeld_factor_at_300_K": 8.5, "coefficient_at_300_K_cm³_per_s": 4.9e-08, "cross_section_cm²": {"150 K": 8.5e-15, "450 K": 5e-15}, "its_activation_energy_near_300_K_eV": -0.01}}, "agreement_between_methods": {"the_level_lies": {"in the gap's lower half": "HSE06, DD-r²SCAN, HISS and r²SCAN"}, "the_lower_barrier_on_the_curves_is": {"the hole's": "HSE06, DD-r²SCAN, HISS and r²SCAN"}, "the_electron's_capture_is": {"inverted": "HSE06, DD-r²SCAN, HISS and r²SCAN"}, "the_hole's_capture_is": {"not inverted": "HSE06 and r²SCAN", "inverted": "DD-r²SCAN and HISS"}, "range_of_λ_among_the_hybrids_as_percent_of_its_mean": 10}, "atoms_in_HSE06": {"orbital_that_takes_the_carrier": "By Löwdin's projections at x = 0.5 and one k-point, which can make like atoms differ, it has 73% on O7 (mostly p) and 6% on La7 (mostly p), and 8% on the half of the atoms that is furthest from the defect.", "bonds_and_near_distances_that_change_most_Å_from_0_to_-1": ["O7–La1 2.837 → 2.519", "O7–O8 4.290 → 4.606", "La7–O7 2.684 → 2.409", "O7–O3 5.353 → 5.611", "O9–O7 4.460 → 4.695", "O7–La6 2.705 → 2.521", "O7–La5 2.781 → 2.927", "O2–La1 2.949 → 3.070", "La5–O8 2.685 → 2.800"], "columns": "atom | place at x = 0, in Å from the defect's middle | move to x = 1, in Å | moments at x = 0 and 1, in μB | Bader charges likewise", "nearest_atoms": ["O1 | 1.26 0.76 0.78 | 0.11 0.04 0.01 | 0.00 0.00 | -0.78 -0.78", "La1 | 0.31 2.79 -0.03 | -0.11 -0.03 0.04 | 0.01 0.00 | 2.12 2.12", "La2 | 2.48 -1.18 0.03 | 0.01 -0.01 0.00 | 0.00 0.00 | 2.13 2.12", "La3 | 0.37 0.09 3.00 | -0.02 0.08 -0.03 | 0.00 0.00 | 2.17 2.16", "O3 | -1.61 -3.33 -0.80 | 0.00 -0.01 -0.02 | 0.00 0.00 | -1.37 -1.37", "O4 | -3.64 0.32 -0.80 | -0.05 -0.04 -0.03 | 0.03 0.00 | -1.36 -1.37", "O5 | 2.14 -0.90 -2.34 | 0.01 0.00 0.01 | 0.00 0.00 | -1.42 -1.42", "La4 | 0.41 0.24 -3.41 | 0.00 -0.01 0.00 | 0.00 0.00 | 2.12 2.11", "O6 | 0.34 2.34 -2.35 | -0.03 -0.02 0.00 | 0.00 0.00 | -1.41 -1.42", "O7 | -1.70 1.50 1.50 | 0.07 0.29 -0.05 | 0.85 0.00 | -0.86 -1.45", "O8 | -3.86 -2.21 1.61 | 0.02 -0.04 -0.03 | 0.00 0.00 | -1.45 -1.45", "O9 | 0.69 -2.26 1.52 | 0.00 -0.02 -0.05 | 0.00 0.00 | -1.45 -1.45", "O10 | -1.58 -0.90 -3.33 | 0.00 0.00 0.00 | 0.00 0.00 | -1.40 -1.41", "La5 | -3.65 0.12 2.93 | 0.04 0.08 -0.02 | 0.00 0.00 | 2.16 2.15", "La6 | -3.62 2.50 -0.13 | 0.10 -0.06 0.03 | 0.01 0.00 | 2.12 2.13", "La7 | -1.62 3.70 3.04 | -0.01 -0.08 -0.02 | 0.03 0.00 | 2.12 2.12", "O11 | -1.60 5.90 3.66 | 0.00 0.02 0.01 | 0.02 0.00 | -1.39 -1.40"]}, "curves_in_HSE06": {"columns": "x | Q in u½Å | the cell's energy in eV above its own minimum, of v_La(0) | of v_La(-1). Brackets mark a point that the curve leaves out, as one charge's electrons are changing their state there or before it, and a dash one that wasn't obtained.", "points": ["-1.92 | -7.32 | 2.601 | 6.110", "-1.40 | -5.35 | 1.397 | 4.344", "-0.91 | -3.48 | 0.597 | 2.906", "-0.44 | -1.69 | 0.141 | 1.750", "0.00 | 0.00 | 0.000 | 0.892", "0.25 | 0.95 | 0.045 | 0.520", "0.50 | 1.90 | 0.176 | 0.240", "0.75 | 2.86 | (0.378) | 0.062", "1.00 | 3.81 | (0.542) | 0.000", "1.38 | 5.25 | (0.695) | 0.158", "1.73 | 6.59 | (1.133) | 0.621", "2.08 | 7.91 | (1.904) | 1.420", "2.42 | 9.23 | (3.072) | 2.619"]}, "host_crystal": {"primitive_cell_Å": ["3.9352 0.0000 0.0000", "-1.9676 3.4080 0.0000", "0.0000 0.0000 6.1270"], "supercell_matrix": [[2, 4, 0], [2, -2, 0], [-1, -2, -2]], "nearest_image_Å": 13.6, "means_over_directions_in_r²SCAN": {"optical_permittivity": 4.45, "static_permittivity": 26.2, "mean_longitudinal_optical_phonon_meV": 64}, "masses_of_one_band_and_valley_in_HSE06": {"electron": {"density_of_states": 1.0, "harmonic_mean": 1.0}, "hole": {"density_of_states": 2.3, "harmonic_mean": 1.9}}}, "notes_on_the_results": {"notes_with_values_in_HSE06_unless_they_name_another_method": ["This v_La(0) lies 0.39 eV above the lowest that was found at that charge, and so is metastable. The level between the two charges' lowest states is at 1.06 eV from the valence band's edge.", "The search for starts, in HSE06 or r²SCAN, met a state a little under its own lowest v_La(0), at this charge or another, in which the host had rearranged further or another defect had formed. That state wasn't taken as a start.", "With no defect, this host traps two holes in HSE06 as an O–O bond, and this level is little deeper than that, if at all. "]}, "run_times": ["HSE06 relaxation and search for lower electronic states in our DFT code, 4 runs (119 atoms): 20 to 45 s each on one H200.", "HSE06 in our DFT code: both charges' relaxations, the points of both curves, and the searches for lower electronic states (119 atoms): 206 s on one H200.", "HSE06 relaxation of the perfect supercell, and band edges in the primitive cell, in our DFT code (120 atoms): 19 s on one H200.", "HSE06 electron–phonon couplings with the band edges in our DFT code (119 atoms): 129 s on one H200.", "DD-r²SCAN in our DFT code: both charges' relaxations, the points of both curves, and the searches for lower electronic states (119 atoms): 250 s on one H200.", "DD-r²SCAN relaxation of the perfect supercell, and band edges in the primitive cell, in our DFT code (120 atoms): 19 s on one H200.", "HISS in our DFT code: both charges' relaxations, the points of both curves, and the searches for lower electronic states (119 atoms): 260 s on one H200.", "HISS relaxation of the perfect supercell, and band edges in the primitive cell, in our DFT code (120 atoms): 31 s on one H200.", "r²SCAN in our DFT code: both charges' relaxations, the points of both curves, and the searches for lower electronic states (119 atoms): 765 s on 32 vCPUs (AMD EPYC).", "r²SCAN relaxation of the perfect supercell, and band edges in the primitive cell, in our DFT code (120 atoms): 18 s on 32 vCPUs (AMD EPYC)."]}